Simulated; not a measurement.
{"formula": "BaIrO3", "space_group": "C2/c", "property": "lattice thermal conductivity", "of": {"temperature_K": 600}, "method": {"name": "the phonons' Boltzmann equation with three-phonon, four-phonon and isotope scattering but none by electrons or spins, and wave-like tunnelling between branches, on forces from r²SCAN", "program": "The DFT code, phono3py 4.13 and FourPhonon 1.3, with our own scripts for the force constants", "known_error": "In our tests near 300 K, some in PBEsol, crystals that were too anharmonic for this method or had imaginary modes came out at 0.3 to 4 times the measured value."}, "notes": ["An element's sites are numbered in the order in which the structure lists them.", "The supercells' electrons are smeared by 0.2 eV, which weakens any anomaly that comes from the Fermi surface.", "Wavevectors q are in the reciprocal axes of the conventional cell.", "The values leave out spin–orbit coupling.", "The remaining notes are on the crystal's structure and ground state.", "The measured crystal that matches it was made under high pressure, and may be only metastable at normal pressure.", "A real form can lie above another if it is made at high pressure or temperature. DFT can also misrank two forms, as r²SCAN puts rutile above anatase, and hcp Co above bcc.", "Without a U, r²SCAN can turn an insulating oxide or halide with moments into a metal.", "The magnetic orders were compared without spin–orbit coupling, which is strong on Ir, and can change which is lowest.", "r²SCAN can give a metal moments that are too large, or that the real one lacks, and can choose the wrong order."], "caution": "Some of these results are doubtful; see the notes after them.", "values": {"conductivity_W_per_m_K": null}, "structure": {"cell": {"a": 5.76, "b": 9.903, "c": 14.415, "beta": 91.91}, "sites": [["Ba", "4e", 0, 0.0039, 0.25], ["Ba", "8f", 0.0099, 0.3335, 0.5937], ["Ir", "4a", 0, 0, 0], ["Ir", "8f", 0.0102, 0.335, 0.1546], ["O", "4e", 0, 0.4858, 0.25], ["O", "8f", 0.0465, 0.1551, 0.0872], ["O", "8f", 0.2021, 0.0888, 0.9076], ["O", "8f", 0.2197, 0.4098, 0.4428], ["O", "8f", 0.2765, 0.2367, 0.7425]], "relaxed_in": "r²SCAN", "starting_structure": "a measured one from the Crystallography Open Database"}, "ground_state": {"method": "r²SCAN", "program": "dft", "energy_above_hull_meV_per_atom": 36, "magnetic_order": "ferromagnetic"}, "notes_on_the_results": {"notes": ["The conductivity isn't settled, since at 600 K the calculated widths of its phonons are on average 37.3% of their frequencies, counting none as over 100%, and we trust this perturbation theory only up to 8%. Without four-phonon scattering, whose calculated rates are unsure once they are so high, the mean width would be 15.0%. The fitted force constants give no imaginary phonon.", "The solution itself came to 0.54 W/(m K), as a mean over directions. That and the figures below may be far off, and count as no values. In our tests, crystals that were too anharmonic mostly came out at 0.4 to 0.9 times their measured conductivities, but CuI at 4 times. The force constants were fitted to the forces in 70 randomly displaced supercells, without the long-range forces of Born charges, which need a gap.", "By direction, the solution came to 0.52 W/(m K) along a, 0.53 along b and 0.58 along c.", "The forces are those of the ferromagnetic state that was calculated, at 0 K. Heat that the spins carry is left out, and so is their scattering of phonons. That scattering would lower the lattice's part, above all where the spins are disordered. In r²SCAN the crystal has no gap, or one of under 0.1 eV. Heat that electrons carry, which is most of a good metal's, is left out, and so is their scattering of phonons. In our test, InAs, InSb and black phosphorus, whose calculated gaps are under 0.1 eV, came within 13% of their measured conductivities. Cu, TiC and θ-TaN came within 15% of the lattice's part in published calculations that have that scattering, but W was 4 times as high. Al was about 2 to 3.5 times as high as published even without it. TiN, HfN, TaC and NbC, which were checked for their high values, were 4 to 9 times as high as published lattice parts.", "The heat capacity is 2.87 MJ/(m³ K). In displacements as large as classical thermal motion's, the cubic forces are 27% of the harmonic ones. The strongest bonds set that figure, which says little of a loosely held atom. Over all the modes, most of which carry little heat, the phonons' widths are on average 37.3% of their frequencies, and would be 15.0% without four-phonon scattering. Four-phonon collisions make 48% of the scattering of those that carry the heat.", "Half of the heat is carried by phonons below 69 cm⁻¹, and nine tenths below 530, in a spectrum that reaches 621 and whose widest gap runs from 395 to 433. Half is carried by free paths of over 0.31 nm, in modes that hold 2.0% of the heat capacity. Half is carried by phonons that are faster than 1.6 km/s, and half by those that live longer than 0.24 ps. These medians follow whichever modes still carry the heat, so more scattering can raise them.", "By frequency, in steps of 100 cm⁻¹ from zero, the shares of the heat are 57, 17, 4, 7, 1 and 12%, with 1% above 600. By branch, counted from the lowest at each wavevector, the first 6 carry 16, 21, 2, 3, 2 and 1%, and the other 84 together 56%.", "These are the 8 modes with the largest shares of the heat on this mesh of 210 wavevectors, each with its number of equivalent wavevectors, its frequency, speed and lifetime, and their joint share: branch 2 at q = (0, 1/5, 0), ×2, 17 cm⁻¹, 2.5 km/s, 4.3 ps, 4.0%; branch 2 at q = (0, 1/5, 1/3), ×4, 26 cm⁻¹, 2.4 km/s, 1.6 ps, 2.8%; branch 1 at q = (1/7, 0, 0), ×2, 20 cm⁻¹, 2.3 km/s, 2.4 ps, 2.6%; branch 1 at q = (1/7, 1/5, 0), ×4, 25 cm⁻¹, 2.2 km/s, 1.4 ps, 2.2%; branch 2 at q = (0, 0, 1/3), ×2, 19 cm⁻¹, 2.5 km/s, 1.6 ps, 2.1%; branch 2 at q = (1/7, 1/5, −1/3), ×4, 32 cm⁻¹, 2.3 km/s, 1.1 ps, 1.7%; branch 7 at q = (0, 2/5, 0), ×2, 62 cm⁻¹, 4.0 km/s, 0.78 ps, 1.6%; branch 1 at q = (0, 1/5, 1/3), ×4, 23 cm⁻¹, 2.5 km/s, 0.76 ps, 1.5%. The modes nearest Γ also stand for the longer waves that the mesh misses, so their shares, and those of the lowest frequencies, depend on the mesh. The four-phonon rates are sampled at random, so the lifetime and share of a mode that is scattered mostly that way can be far off.", "It would be 34% higher without four-phonon scattering, the same with one isotope of each element, and the same by relaxation times, which treat every collision as resisting the flow. Tunnelling between modes gives 82% of it, or 0.45 W/(m K), which is left out of the shares of the heat above. Our own correction for the longest sound waves, which phono3py's mesh samples poorly, gives 2% of the conductivity. In grains of 100 nm, whose walls scatter every phonon, it is 0.54 W/(m K), or 100% as much. Of the heat in those grains, tunnelling aside, half is carried below 71 cm⁻¹ and nine tenths below 530, and the lowest three branches carry 38%. With the bulk crystal's tunnelling, the conductivity within such a grain is 0.52 W/(m K) along a, 0.53 along b and 0.57 along c. Tunnelling isn't calculated again for the mean values without four-phonon scattering, with one isotope of each element and in grains, but is held at 0.45 W/(m K).", "By the fitted force constants, the lowest optical mode at Γ is 35 cm⁻¹, with 45% of its kinetic energy on O (23% on O2 and 13% on O3), 43% on Ba (23% on Ba1 and 20% on Ba2) and 12% on Ir (12% on Ir2); and the lowest mode of the waves that double the cell, at q = (0, 0, 1/2), is 25 cm⁻¹, moving the atoms mostly along a, with 42% of its kinetic energy on Ir (28% on Ir2 and 14% on Ir1), 40% on Ba (24% on Ba2 and 16% on Ba1) and 18% on O. Under 40 cm⁻¹ the fit can be off by tens of cm⁻¹, and can hide a weak instability.", "At 600 K its phonons are strongly damped. Heat then also shifts their frequencies, which is left out, and can change the value by a third or more.", "A separate calculation of its harmonic spectrum, by frozen waves, found no imaginary mode at its own wavevectors.", "The remaining notes are on the crystal's structure and ground state.", "The crystal lies 36 meV per atom above another structure of this formula, one from our own calculations in space group Pnma.", "Spin–orbit coupling takes the ground state's density of states at the Fermi level from 0.40 to 0.48 per eV per atom.", "Spin–orbit coupling takes the ground state's largest spin moment from 0.64 to 0.29 μB."]}, "run_times": {"this_property": ["Drawing of randomly displaced supercells: 3 s on 4 vCPUs (AMD EPYC).", "r²SCAN single point, 72 runs (spin-polarised): from 94 s (90 atoms, 18 k-points) to 10 min (150 atoms, 20 k-points) on 16 vCPUs (AMD EPYC), summing to 4.8 h.", "r²SCAN single point, 2 runs (150 atoms, 36 k-points, spin-polarised): 6.1 to 6.2 min each on 32 vCPUs (AMD EPYC).", "phono3py and FourPhonon, phonon Boltzmann transport with three-phonon scattering and randomly sampled four-phonon processes, after a fit of force constants to given forces (30 atoms, 210 three-phonon q-points): 9.7 min on 16 vCPUs (Intel Xeon).", "Together these used 87 vCPU-hours."]}}